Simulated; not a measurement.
{"formula": "SrMg2SnGe", "space_group": "I4mm", "property": "plasma frequency and Fermi velocity", "method": {"name": "r²SCAN", "program": "The DFT code and BoltzTraP2 26.3.1", "known_error": "In our tests on 28 metals, its plasma frequencies missed the measured ones by 13% in the median and were mostly too high, most of all in the magnets Fe and FeSn, at 1.7 and 2.6 times the measured."}, "notes": ["BoltzTraP2 interpolated the bands from 153 irreducible k-points. The sums over the Fermi surface are at 300 K, without spin–orbit coupling. The plasma frequency is Drude's, unscreened. All electrons are taken to have one mean free path λ, which isn't calculated. Correlations that make electrons heavier are left out."], "structure": {"cell": {"a": 4.65, "c": 11.895}, "sites": [["Sr", "2a", 0, 0, 0], ["Mg", "4b", 0, 0.5, 0.2437], ["Sn", "2a", 0, 0, 0.3884], ["Ge", "2a", 0, 0, 0.6188]], "relaxed_in": "r²SCAN", "starting_structure": "a calculated one from the Open Quantum Materials Database"}, "values": {"plasma_frequency_eV": 2.79, "rms_fermi_velocity_1e5_m_per_s": 5.71, "resistivity_times_mean_free_path_1e-16_ohm_m2": 37.8, "lowest_plasma_frequency_eV": 2.76, "highest_plasma_frequency_eV": 2.81, "resistivity_times_mean_free_path_along_best_axis_1e-16_ohm_m2": 35.7, "resistivity_times_mean_free_path_along_worst_axis_1e-16_ohm_m2": 38.9}, "ground_state": {"method": "r²SCAN", "program": "dft", "energy_above_hull_meV_per_atom": 23, "magnetic_order": "none"}, "notes_on_the_results": {"notes": ["The plasma frequency is 2.81 eV in the ab plane and 2.76 along c, with a root mean square of 2.79. On their own k-mesh, these sums have 0.24 states per eV and atom at the Fermi level.", "The resistivity times λ is 38.9 × 10⁻¹⁶ Ω m² in the ab plane and 35.7 along c, with a harmonic mean of 37.8."]}, "run_times": {"this_property": ["r²SCAN single point with band energies, 3 runs (5 atoms, 400 k-points): from 13 s (bands at 65 k-points) to 32 s (bands at 320 k-points) on 4 vCPUs (AMD EPYC), summing to 64 s.", "BoltzTraP2, band interpolation and Boltzmann transport, 2 runs (5 atoms, 5 bands): 7 s (65 irreducible k-points) and 7 s (153 irreducible k-points) on 4 vCPUs (Intel Xeon).", "Together these used 5.2 vCPU-minutes."]}}